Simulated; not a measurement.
{"property": "binding of a point defect to a dislocation", "host": "AlN", "host_structure": "wurtzite", "dislocation": "threading mixed (a+c) dislocation", "burgers_vector": "1/3⟨11-23⟩, 5.87 Å long", "line": "[0001]", "glide_plane": "{1-100}", "form": "a bonding that the learned potential proposed, split or spread over 8 Å", "defect": "Cd in place of Al", "series": ["Substitutes for Al, and its vacancy, at the threading mixed (a+c) dislocation in AlN, by defect", "Cd in place of Al at the dislocations of AlN, by dislocation"], "definition": "The defect's energy in the perfect crystal less that at its best place found at the core, each over the same cell without it, so that a positive value means attraction. The defect is defined by the atoms added and removed, and may take any shape. The main value has the Fermi level at the middle of each method's own gap, and on each side the charge that HSE06 makes stable there, among those found. The cores' own bands keep their filling.", "cell": "A periodic cell of 672 atoms, 10.0 Å long along the line, has two straight dislocations of opposite sign. Each lies 17 Å from the nearest other, and the cell was strained to cancel its mean stress, except along the line. One dislocation takes the defect.", "method": "Plane-wave PAW DFT in our DFT code, at 0 K, with no vibrations or spin–orbit coupling. Every run has a cutoff of 330 eV (the middle of its fade, and below the program's default for many elements) and Gaussian smearing of 0.01 eV. r²SCAN relaxed the structures, at its own lattice. The values in HSE06 and a dielectric-dependent r²SCAN hybrid (23.6% exact exchange, which is 1/ε∞ in r²SCAN) are single points on those. Each supercell's energy follows our DFT code's search for lower electronic states, magnetic ones included. The reference is a perfect supercell of 672 atoms with the same length along the line. Forces are under 0.02 eV/Å, at the k-point (¼, ¼, ¼). Charged cells have Kumagai and Oba's correction, with r²SCAN's static permittivity (a mean of 8.2), and the two cells are aligned by the potential at the atoms farthest from the cores. A charge counts only where our own test finds its carriers bound to the defect, and not spread through the cell or along a core. A carrier that only a hybrid's own relaxation would trap is missed.", "search": "At the core the learned potential PET-MAD made 65 relaxations, from unlike sites and from random leaps. At each charge of the main search another learned potential relaxed 45 starts. DFT relaxed 12 structures: the lowest of those and some sites picked for their strain or bonding, and at other charges its own lowest. The perfect crystal was searched likewise, with 6 in DFT.", "known_errors": "This kind of calculation missed its small check against measurements. In Si, r²SCAN binds neutral O 44% and neutral B 90% more strongly than measured, and neutral Au 53% more weakly, though measurements average over sites. A weaker check of sites, mostly against images of nitride alloys, passed with 9 of 10: in eight cases in GaN, AlN and diamond (four from one experiment) r²SCAN puts the solute on the observed side of the core, as its size alone would, and in GaN it picks the dislocation that gathers more Al, but not the one that gathers more Mg. Binding energies in other hosts, and the charge levels, are unchecked. In 15 repeats, a cell with 1.8 times the atoms changed r²SCAN's binding by 0.025 eV (3%) on average, and by up to 0.08 eV (20%) for a charged dopant in GaAs. In 5, a longer line changed it by 0.016 eV (1%) on average. In 29 random cases, two searches from different seeds, one twice as wide and neither with exchanges of atoms, gave main values within 0.05 eV in 25. For a vacancy and an interstitial in SiC they differed by 0.6 and 0.7 eV (19 and 66%). In 6 cases the energy at some charge differed by over 0.1 eV, so the other charges and the levels are less sure. On 67 bindings in 14 semiconductors, r²SCAN in VASP differed by 0.024 eV (2%) on average, and at most by 0.18 eV (43%), for Cu in InP. That leaves out five in which VASP ended in another spin state, and those in which it gave no value. In 58 tests of r²SCAN, PBEsol and RPBE on small cells, these settings gave forces within 0.5% of those at 600 eV with the default cores.", "charge": {"at_the_core": -1, "in_the_perfect_crystal": -1}, "binding_energy_eV": {"r²SCAN": 2.27, "HSE06": 2.21, "dielectric-dependent r²SCAN hybrid": 2.35}, "agreement": "All find attraction. They span 0.14 eV, or 6% of their mean size.", "by_charge": {"+3": {"r²SCAN at the core": "changes the other dislocation's bonds, probably by passing carriers to it", "r²SCAN in the perfect crystal": "leaves holes in a band"}, "+1": {"r²SCAN at the core": "4 N at 2.21–2.71 Å, 0.0 μB, but not stable while the clean core is neutral, so the core itself may hold these carriers", "r²SCAN in the perfect crystal": "4 N at 2.11–2.21 Å, 2.0 μB"}, "0": {"r²SCAN at the core": "4 N at 2.23–2.52 Å, 1.0 μB", "r²SCAN in the perfect crystal": "4 N at 2.14–2.23 Å, 1.0 μB", "binding_eV": {"r²SCAN": 3.03, "HSE06": 3.08}}, "−1": {"r²SCAN at the core": "4 N + 1 Al at 2.26–2.82 Å, 0.0 μB", "r²SCAN in the perfect crystal": "4 N at 2.17–2.18 Å, 0.0 μB", "binding_eV": {"r²SCAN": 2.27, "HSE06": 2.21}}}, "charge_levels": {"about": "Transitions between the charges that count, in eV above the perfect crystal's valence edge, so with no shallow, hydrogen-like ones. HSE06 has only the charges that r²SCAN makes stable in or near its gap, at the core or in the crystal. The core's are given only within the window in which the clean core stays neutral, as judged by the clean array's bands and by opening or forming a bond to trap two carriers, with like trials of one. Here it's narrowed by a deeper trap, which separate runs found by relaxing a guest's charged form without the guest.", "r²SCAN": {"crystal's_gap": 4.91, "in_the_perfect_crystal": {"0/−1": 0.66}, "window": [0.9, 3.23], "at_the_core": {"0/−1": 1.43}, "binding_eV_with_the_Fermi_level_at_the_window's_ends": [2.79, 2.27]}, "HSE06": {"crystal's_gap": 5.59, "in_the_perfect_crystal": {"+1/0": 0.31, "0/−1": 1.01}, "window": [1.35, 3.78], "at_the_core": {"0/−1": 1.89}, "binding_eV_with_the_Fermi_level_at_the_window's_ends": [2.74, 2.21]}}, "by_place": {"about": "r²SCAN's binding at each unlike place that it relaxed, with the charge −1 there and in the perfect crystal.", "columns": ["x from the core's middle (Å)", "y", "the clean site's volume (% over the crystal's)", "nearest atoms", "binding (eV)"], "rows": [[-0.2, -3.7, 15.1, "4 N + 1 Al at 2.26–2.82 Å", 2.27], [1.3, -3.0, 12.3, "4 N + 2 Al at 2.25–2.78 Å", 2.04], [-1.8, -2.9, 8.5, "4 N at 2.23–2.31 Å", 1.62], [0.1, 4.0, 6.3, "4 N at 2.13–2.56 Å", 1.0], [7.6, -8.6, -0.1, "4 N at 2.16–2.18 Å", 0.04, "between the dislocations"], [1.4, 5.0, -8.5, "4 N + 1 Al at 2.15–2.62 Å", -0.03]]}, "structures_in_r²SCAN": {"about": "Of the main states. Atoms are given in Å from the guest, with z along the line, and at the core y normal to {1-100}. The crystal's nearest neighbours are 1.89 Å apart. A Löwdin charge depends on its basis, and suits only a comparison of the two places.", "clean_core": {"period_ang": 4.98, "in_4.98_ang_of_line": {"rings_of_3_4_5_or_7_atoms": {"4": 2}, "atoms_without_their_four_usual_neighbours": {"Al bonded to 3 N": 2, "N bonded to 3 Al": 2}}, "shortest_and_longest_bonds_ang": {"Al–N": [1.78, 2.21]}, "least_and_greatest_bond_angle_deg": [82, 145]}, "at_the_core": {"ang_from_the_core's_middle": 3.7, "side": "away from the extra half-plane (stretched)", "clean_site's_Voronoi_volume_percent_over_the_crystal's": 15.1, "clean_site's_neighbours": {"N": 4}, "electron's_potential_energy_at_the_clean_site_over_the_far_atoms'_eV": -0.78, "nearest_atoms": "4 N + 1 Al at 2.26–2.82 Å", "ang_off_its_site": 0.28, "host_atoms_that_moved_over_0.3_bonds": 0, "Lowdin_charge_e": 1.51, "moment_added_to_the_cell_muB": 0.0, "charge_correction_eV": 0.06, "atoms": ["Cd 0.00 0.00 0.00", "N 0.10 -2.20 -0.50", "N -1.89 0.75 -1.06", "N 2.16 0.87 0.24", "N 0.22 -0.10 2.35", "Al -1.60 0.65 2.24", "Al 2.20 0.85 -1.57", "N -0.15 -0.27 -3.05", "Al 0.01 -2.03 -2.39", "Al -3.24 -0.27 -0.38", "Al 0.11 -1.99 2.65", "Al -2.06 2.53 -0.74", "Al -1.50 -3.02 -0.05", "N -2.04 2.44 1.17"]}, "in_the_perfect_crystal": {"nearest_atoms": "4 N at 2.17–2.18 Å", "ang_off_its_site": 0.0, "host_atoms_that_moved_over_0.3_bonds": 0, "Lowdin_charge_e": 1.56, "moment_added_to_the_cell_muB": 0.0, "charge_correction_eV": 0.07, "atoms": ["Cd 0.00 0.00 0.00", "N -1.78 -1.03 -0.69", "N 0.00 2.05 -0.69", "N 1.78 -1.03 -0.69", "N 0.00 0.00 2.18", "N 0.00 0.00 -3.09", "Al -1.57 -0.90 2.52", "Al 0.00 1.81 2.52", "Al 1.57 -0.90 2.52", "Al 0.00 1.82 -2.53", "Al -1.58 -0.91 -2.53", "Al 1.58 -0.91 -2.53", "Al -3.14 -0.01 -0.02", "Al -1.58 -2.71 -0.02", "Al 1.58 -2.71 -0.02", "Al -1.56 2.73 -0.02", "Al 3.14 -0.01 -0.02", "Al 1.56 2.73 -0.02"]}}, "run_times": ["r²SCAN relaxation of the host alone in the dipole's cell, with a search for lower electronic states, in our DFT code (672 atoms): 486 s on 16 vCPUs (AMD EPYC).", "a search of a defect's sites and shapes, with the learned potential PET-MAD, 2 runs (672 atoms): 283 to 365 s each on 16 vCPUs (AMD EPYC).", "r²SCAN relaxation of the defect in the dipole's cell, with a search for lower electronic states, in our DFT code, 12 runs (672 atoms): 23 to 133 s each on one H100.", "relaxations with a learned potential, and not DFT, 8 runs (672 atoms): 5 to 30 s each on one shared H100.", "r²SCAN relaxation of the host after the guest has left, in the dipole's cell, with a search for lower electronic states, in our DFT code, 4 runs (672 atoms): 23 to 28 s each on one H100.", "HSE06 single point of the defect in the dipole's cell, with a search for lower electronic states, in our DFT code, 3 runs (672 atoms): 41 to 51 s each on one H100.", "HSE06 single point of the host alone in the dipole's cell, with a search for lower electronic states, in our DFT code (672 atoms): 36 s on one H200.", "r²SCAN relaxation of carriers that the clean core traps, in the dipole's cell, with a search for lower electronic states, in our DFT code, 10 runs (672 atoms): 602 to 3,922 s each on 16 vCPUs (AMD EPYC, Intel Xeon).", "HSE06 single point of carriers that the clean core traps, in the dipole's cell, with a search for lower electronic states, in our DFT code, 2 runs (672 atoms): 37 to 50 s each on one H200.", "r²SCAN relaxation of the host after the guest has left, in the dipole's cell, with a search for lower electronic states, in our DFT code (672 atoms): 1,086 s on 16 vCPUs (Intel Xeon).", "HSE06 single point of carriers that the clean core traps, in the dipole's cell, with a search for lower electronic states, in our DFT code, 4 runs (672 atoms): 1,436 to 2,015 s each on 32 vCPUs (Intel Xeon).", "dielectric-dependent r²SCAN hybrid single point of the defect in the dipole's cell, with a search for lower electronic states, in our DFT code (672 atoms): 55 s on one H100.", "dielectric-dependent r²SCAN hybrid single point of the host alone in the dipole's cell, with a search for lower electronic states, in our DFT code (672 atoms): 53 s on one H200.", "r²SCAN relaxation of the host alone in the perfect supercell, with a search for lower electronic states, in our DFT code (672 atoms): 371 s on 16 vCPUs (AMD EPYC).", "r²SCAN relaxation of the defect in the perfect supercell, with a search for lower electronic states, in our DFT code, 6 runs (672 atoms): 23 to 161 s each on one H100.", "HSE06 single point of the defect in the perfect supercell, with a search for lower electronic states, in our DFT code, 3 runs (672 atoms): 40 to 87 s each on one H100.", "HSE06 single point of the host alone in the perfect supercell, with a search for lower electronic states, in our DFT code (672 atoms): 45 s on one H200.", "dielectric-dependent r²SCAN hybrid single point of the defect in the perfect supercell, with a search for lower electronic states, in our DFT code (672 atoms): 55 s on one H100.", "dielectric-dependent r²SCAN hybrid single point of the host alone in the perfect supercell, with a search for lower electronic states, in our DFT code (672 atoms): 54 s on one H200."]}